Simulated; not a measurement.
{"material": "Ir₂Si on InGaAs₂(110)", "family": "metallic compounds on III–V and II–VI semiconductors", "design": {"semiconductor": "InGaAs2", "face": "(110)", "contact": "Ir2Si"}, "name": "Ir₂Si on InGaAs₂(110)", "semiconductor": "InGaAs2", "semiconductor_face": "(110)", "contact": "Ir2Si", "contact_structure": "Co₂Si type", "contact_space_group": "Pnma", "spin": "none, so any magnetic order is left out", "terminating_element": null, "segregated_element": null, "method": "Periodic cells of alternating semiconductor and contact, each with two interfaces and its own orientation of the contact, which takes the strain. The learned potential PET-MAD chose each cell's endings and arrangement. Our DFT code then relaxed all but the semiconductor's middle in r²SCAN (PAW, 480 eV). A barrier joins r²SCAN's Fermi level to the bulk's HSE06 band edges through the electrostatic potential in that middle, with spin–orbit coupling in the valence edge. It and the interface energy are means of the cell's two interfaces. The interface energy is against the bulk semiconductor and the strained contact, whose strain energy is the learned potential's, at the chemical potentials given, which are in the middle of any range that is left free, and against the pure element for any added atoms. That with no reservoir has each cell at the potentials that favour it least, of those that the two crystals allow with the difference between the two mixed elements held as given. A relaxation has settled once its forces are under 0.12 eV/Å and the next step promises under 0.03 eV, or once they are under 0.35 eV/Å and two steps have gained under 0.03 eV.", "check_against_measurements": {"summary": "This method failed its comparison with measurements on such contacts. Against 47 published barriers of cleanly laid contacts on III–V crystals, nearly all pure metals and two on an antimony-covered face, it was 0.30 eV off (root mean square), and 0.19 eV too low on average. The difference between two contacts on one crystal was 0.22 eV off, which is worse than the 0.17 eV of predicting none, though the difference between two semiconductors under one metal did beat that. These compounds, the ordered alloys and interface energies are unchecked. So these values are this method's, and aren't known to be a real contact's.", "properties": {}}, "notes": ["with one cell, the barrier is that of the arrangement found, and another search could give a different one", "arsenic's chemical potential is against its layers as r²SCAN relaxed them, which lie much further apart than in grey arsenic", "every interface is clean and at 0 K; the search lets the outer 3 to 4 Å of each crystal mix, which for a reactive metal can take up most or all of the contact, as that may be only 11 Å thick", "the search is short and can miss the lowest arrangement, and the barriers have no image lowering or band bending", "the k-mesh is shifted to leave out the zone's centre, so states at a band's very edge aren't sampled; a negative barrier means that the Fermi level lies in the band, and its size is rough", "VASP supplied the band edges' small steps from the k-mesh to the true extrema, and the spin–orbit shift", "the two mixed elements' chemical potentials differ as the energies of formation of InAs and GaAs do, or as nearly as the contact allows", "InGaAs₂ is an ordered crystal, which stands for the alloy with equal parts"], "caution": "Some of these results are doubtful; see the notes after them.", "electron_barrier_eV": -0.34, "hole_barrier_eV": 0.86, "hse06_band_gap_eV": 0.52, "interface_energy_J_per_m2": 1.12, "interface_energy_with_no_reservoir_J_per_m2": 1.2, "values_are": "means over the cells", "cells_without_a_result": 0, "barrier_standard_error_eV": 0.14, "barrier_standard_error_is": "from the 0.14 eV by which such a contact's cells usually scatter", "chemical_potentials_against_the_elements_eV": {"In": -0.36, "Ga": -0.49, "As": -0.36, "Ir": -0.37, "Si": -0.74}, "cells": [{"contact_face": "(010)", "contact_strains_percent": [-3.4, -5.8], "area_angstrom2": 73.8, "formula": "As35Ga19In18Ir56Si28", "electron_barrier_eV": -0.34, "hole_barrier_eV": 0.86, "interface_energy_J_per_m2": 1.12, "rough_electron_barriers_at_the_semiconductors_upper_and_lower_faces_from_the_field_in_its_middle_eV": [-0.26, -0.42], "k_mesh": [4, 4, 1], "largest_force_eV_per_angstrom": 0.08, "relaxation_settled": true, "thickest_mixed_layer_angstrom": 0.0, "contact_atoms": 84, "contact_atoms_over_3.6_angstrom_from_the_semiconductors": 60, "structure_from_the_learned_potential": {"lattice_angstrom": [[4.154, 5.92, 0.0], [-8.308, 5.92, 0.0], [-1.772, -2.379, 40.264]], "species": ["Ir", "Ir", "Ir", "Ir", "Ir", "Ir", "Si", "Si", "Ir", "Si", "Ir", "Si", "Si", "Ir", "Ir", "Si", "Si", "Si", "Ir", "Ir", "Ir", "Ir", "Ir", "Ir", "Ga", "Ga", "Ga", "As", "As", "Ga", "As", "As", "In", "As", "In", "In", "Ga", "Ga", "Ga", "As", "As", "As", "As", "In", "As", "In", "As", "In", "Ga", "As", "Ga", "As", "Ga", "As", "As", "In", "As", "In", "As", "In", "Ga", "As", "Ga", "As", "Ga", "As", "As", "In", "As", "In", "As", "In", "Ga", "As", "Ga", "As", "Ga", "As", "As", "As", "As", "In", "In", "In", "Ga", "Ga", "Ga", "As", "As", "As", "As", "In", "As", "In", "As", "In", "Ir", "Ir", "Ir", "Ir", "Ir", "Ir", "Ir", "Si", "Si", "Si", "Si", "Ir", "Ir", "Ir", "Ir", "Ir", "Ir", "Si", "Si", "Ir", "Ir", "Si", "Si", "Ir", "Ir", "Ir", "Ir", "Ir", "Si", "Si", "Si", "Si", "Ir", "Ir", "Ir", "Ir", "Si", "Si", "Ir", "Ir", "Ir", "Ir", "Ir", "Ir", "Si", "Si", "Ir", "Ir", "Ir", "Ir", "Ir", "Ir", "Si", "Si", "Si", "Si", "Ir", "Ir", "Ir", "Ir"], "cartesian_positions_angstrom": [[-3.946, 8.402, -16.094], [-0.361, 8.926, -16.017], [3.707, 6.01, -15.861], [-2.437, 4.793, -15.851], [0.238, 5.462, -15.847], [-0.685, 2.818, -15.795], [-1.892, 7.06, -15.881], [2.276, 4.135, -15.78], [-6.559, 7.722, -15.776], [1.51, 7.417, -15.747], [-4.89, 5.706, -15.671], [-2.751, 10.408, -15.536], [-4.654, 7.591, -13.986], [-2.26, 8.449, -13.946], [-4.507, 9.947, -13.774], [-1.004, 4.674, -13.843], [0.183, 1.357, -13.802], [-4.682, 4.063, -13.819], [-2.652, 2.927, -13.797], [1.035, 3.574, -13.746], [2.327, 6.177, -13.261], [-3.091, 5.805, -13.252], [-6.152, 5.949, -13.15], [-0.359, 6.846, -13.019], [-6.083, 8.283, -11.947], [-4.014, 11.264, -11.737], [0.612, 4.972, -11.684], [1.499, 7.779, -11.677], [-2.209, 7.517, -11.694], [-4.586, 5.584, -11.308], [-4.199, 10.578, -9.359], [0.117, 4.461, -9.342], [-6.105, 8.744, -9.406], [-4.244, 4.501, -9.207], [-2.065, 3.032, -9.319], [-2.225, 8.884, -9.303], [0.02, 5.91, -7.284], [-4.132, 11.861, -7.249], [-4.18, 5.935, -7.184], [2.084, 7.284, -7.306], [-2.09, 7.238, -7.29], [-6.21, 7.287, -7.268], [-4.154, 4.557, -5.193], [-2.077, 8.88, -5.193], [-4.154, 10.478, -5.193], [-6.231, 8.88, -5.193], [0.0, 4.557, -5.193], [-2.077, 2.96, -5.193], [-4.154, 5.92, -3.116], [-2.077, 7.283, -3.116], [-8.308, 5.92, -3.116], [-6.231, 7.283, -3.116], [0.0, 5.92, -3.116], [2.077, 7.283, -3.116], [-4.154, 4.557, -1.038], [-2.077, 8.88, -1.038], [-4.154, 10.478, -1.038], [-6.231, 8.88, -1.038], [0.0, 4.557, -1.038], [-2.077, 2.96, -1.038], [-4.154, 5.92, 1.038], [-2.077, 7.283, 1.038], [-8.308, 5.92, 1.038], [-6.231, 7.283, 1.038], [0.0, 5.92, 1.038], [2.077, 7.283, 1.038], [-4.154, 4.557, 3.116], [-2.077, 8.88, 3.116], [-4.154, 10.478, 3.116], [-6.231, 8.88, 3.116], [0.0, 4.557, 3.116], [-2.077, 2.96, 3.116], [-4.154, 5.92, 5.193], [-2.077, 7.283, 5.193], [-8.308, 5.92, 5.193], [-6.231, 7.283, 5.193], [0.0, 5.92, 5.193], [2.077, 7.283, 5.193], [-4.162, 10.378, 7.124], [-4.169, 4.539, 7.286], [0.026, 4.573, 7.335], [-2.068, 2.993, 7.272], [-2.064, 8.835, 7.285], [-6.252, 8.831, 7.31], [-4.242, 11.815, 9.04], [-4.187, 5.922, 9.324], [0.05, 5.997, 9.381], [2.127, 7.381, 9.423], [-6.316, 7.201, 9.406], [-2.091, 7.264, 9.433], [-4.532, 10.367, 10.969], [-2.402, 8.929, 11.427], [-3.966, 4.932, 11.765], [-6.222, 8.409, 11.759], [-0.266, 5.146, 11.893], [-1.155, 1.979, 11.908], [-4.223, 11.628, 12.948], [-2.158, 4.234, 13.149], [-0.716, 9.297, 13.441], [0.379, 3.704, 13.766], [-4.375, 8.854, 13.854], [-0.315, 6.443, 13.899], [-4.114, 6.029, 13.934], [-2.352, 7.608, 13.962], [2.291, 4.998, 14.064], [1.372, 8.08, 14.117], [-6.48, 4.991, 14.084], [-6.576, 7.358, 14.189], [-1.601, 3.147, 15.952], [-4.117, 11.386, 15.825], [-2.463, 9.273, 15.852], [1.708, 6.361, 15.928], [2.041, 3.619, 16.041], [-3.671, 4.668, 15.945], [-0.275, 5.073, 15.911], [-0.066, 8.314, 16.062], [-2.17, 6.558, 16.165], [-4.465, 7.964, 16.039], [0.376, 1.878, 16.061], [-5.643, 5.945, 16.265], [-2.303, 4.71, 18.169], [-6.446, 7.688, 18.187], [-3.976, 6.737, 18.216], [0.143, 3.753, 18.068], [-1.984, 7.977, 18.159], [2.128, 5.025, 18.089], [-2.803, 2.408, 18.098], [-6.998, 5.383, 18.168], [-0.148, 6.458, 18.151], [-4.297, 9.484, 18.03], [-4.971, 4.089, 18.172], [-0.791, 1.114, 18.124], [-0.309, 5.043, 20.222], [-4.521, 8.048, 20.23], [1.665, 6.338, 20.239], [-2.518, 9.281, 20.22], [-0.04, 8.324, 20.228], [-4.215, 11.284, 20.256], [-1.534, 2.986, 20.211], [-5.706, 5.946, 20.21], [-3.669, 4.719, 20.228], [0.481, 1.757, 20.218], [-2.121, 6.566, 20.244], [1.979, 3.661, 20.181], [-2.289, 4.696, 22.27], [-6.439, 7.711, 22.213], [-3.988, 6.728, 22.242], [0.151, 3.756, 22.274], [-2.006, 7.983, 22.303], [2.15, 5.016, 22.337], [-2.792, 2.397, 22.341], [-6.995, 5.373, 22.252], [-0.13, 6.466, 22.342], [-4.294, 9.427, 22.422], [-4.968, 4.093, 22.282], [-0.766, 1.139, 22.373]]}, "structure_relaxed_in_r2scan": {"lattice_angstrom": [[4.154, 5.92, 0.0], [-8.308, 5.92, 0.0], [-1.732, -2.413, 40.284]], "species": ["Ir", "Ir", "Ir", "Ir", "Ir", "Ir", "Si", "Si", "Ir", "Si", "Ir", "Si", "Si", "Ir", "Ir", "Si", "Si", "Si", "Ir", "Ir", "Ir", "Ir", "Ir", "Ir", "Ga", "Ga", "Ga", "As", "As", "Ga", "As", "As", "In", "As", "In", "In", "Ga", "Ga", "Ga", "As", "As", "As", "As", "In", "As", "In", "As", "In", "Ga", "As", "Ga", "As", "Ga", "As", "As", "In", "As", "In", "As", "In", "Ga", "As", "Ga", "As", "Ga", "As", "As", "In", "As", "In", "As", "In", "Ga", "As", "Ga", "As", "Ga", "As", "As", "As", "As", "In", "In", "In", "Ga", "Ga", "Ga", "As", "As", "As", "As", "In", "As", "In", "As", "In", "Ir", "Ir", "Ir", "Ir", "Ir", "Ir", "Ir", "Si", "Si", "Si", "Si", "Ir", "Ir", "Ir", "Ir", "Ir", "Ir", "Si", "Si", "Ir", "Ir", "Si", "Si", "Ir", "Ir", "Ir", "Ir", "Ir", "Si", "Si", "Si", "Si", "Ir", "Ir", "Ir", "Ir", "Si", "Si", "Ir", "Ir", "Ir", "Ir", "Ir", "Ir", "Si", "Si", "Ir", "Ir", "Ir", "Ir", "Ir", "Ir", "Si", "Si", "Si", "Si", "Ir", "Ir", "Ir", "Ir"], "cartesian_positions_angstrom": [[-3.934, 8.457, -16.103], [-0.407, 8.974, -16.035], [3.701, 5.978, -15.844], [-2.463, 4.817, -15.854], [0.224, 5.494, -15.806], [-0.735, 2.79, -15.797], [-1.918, 7.09, -15.917], [2.233, 4.166, -15.794], [-6.557, 7.778, -15.855], [1.436, 7.466, -15.766], [-4.936, 5.716, -15.692], [-2.779, 10.446, -15.409], [-4.658, 7.559, -14.043], [-2.254, 8.407, -13.949], [-4.562, 9.894, -13.741], [-1.045, 4.628, -13.831], [0.25, 1.31, -13.812], [-4.735, 4.086, -13.828], [-2.724, 2.942, -13.797], [0.99, 3.553, -13.785], [2.352, 6.202, -13.237], [-3.103, 5.804, -13.259], [-6.086, 5.947, -13.065], [-0.366, 6.774, -13.001], [-5.99, 8.351, -11.986], [-4.029, 11.289, -11.763], [0.632, 4.9, -11.703], [1.479, 7.793, -11.686], [-2.208, 7.54, -11.688], [-4.524, 5.626, -11.242], [-4.178, 10.593, -9.352], [0.118, 4.442, -9.334], [-6.082, 8.757, -9.424], [-4.212, 4.497, -9.154], [-2.059, 2.995, -9.341], [-2.206, 8.892, -9.304], [0.026, 5.891, -7.302], [-4.12, 11.86, -7.256], [-4.174, 5.955, -7.177], [2.087, 7.278, -7.294], [-2.073, 7.245, -7.282], [-6.207, 7.304, -7.264], [-4.154, 4.557, -5.193], [-2.077, 8.88, -5.193], [-4.154, 10.478, -5.193], [-6.231, 8.88, -5.193], [0.0, 4.557, -5.193], [-2.077, 2.96, -5.193], [-4.154, 5.92, -3.116], [-2.077, 7.283, -3.116], [-8.308, 5.92, -3.116], [-6.231, 7.283, -3.116], [0.0, 5.92, -3.116], [2.077, 7.283, -3.116], [-4.154, 4.557, -1.038], [-2.077, 8.88, -1.038], [-4.154, 10.478, -1.038], [-6.231, 8.88, -1.038], [0.0, 4.557, -1.038], [-2.077, 2.96, -1.038], [-4.154, 5.92, 1.038], [-2.077, 7.283, 1.038], [-8.308, 5.92, 1.038], [-6.231, 7.283, 1.038], [0.0, 5.92, 1.038], [2.077, 7.283, 1.038], [-4.154, 4.557, 3.116], [-2.077, 8.88, 3.116], [-4.154, 10.478, 3.116], [-6.231, 8.88, 3.116], [0.0, 4.557, 3.116], [-2.077, 2.96, 3.116], [-4.154, 5.92, 5.193], [-2.077, 7.283, 5.193], [-8.308, 5.92, 5.193], [-6.231, 7.283, 5.193], [0.0, 5.92, 5.193], [2.077, 7.283, 5.193], [-4.173, 10.371, 7.11], [-4.19, 4.545, 7.277], [0.002, 4.575, 7.313], [-2.092, 2.99, 7.286], [-2.079, 8.814, 7.323], [-6.276, 8.83, 7.319], [-4.282, 11.836, 9.009], [-4.221, 5.918, 9.335], [0.015, 5.978, 9.386], [2.076, 7.371, 9.402], [-6.351, 7.199, 9.378], [-2.125, 7.261, 9.468], [-4.603, 10.381, 10.903], [-2.475, 8.99, 11.47], [-3.982, 4.932, 11.731], [-6.268, 8.456, 11.738], [-0.261, 5.111, 11.854], [-1.119, 1.893, 11.9], [-4.155, 11.553, 12.932], [-2.153, 4.145, 13.078], [-0.685, 9.284, 13.447], [0.362, 3.712, 13.785], [-4.376, 8.785, 13.817], [-0.312, 6.436, 13.85], [-4.064, 5.954, 13.945], [-2.348, 7.596, 13.938], [2.361, 4.931, 14.051], [1.376, 8.046, 14.099], [-6.428, 4.986, 14.137], [-6.541, 7.34, 14.153], [-1.564, 3.242, 15.871], [-4.076, 11.366, 15.854], [-2.463, 9.21, 15.844], [1.79, 6.405, 15.834], [2.044, 3.641, 16.063], [-3.682, 4.691, 15.996], [-0.171, 5.137, 15.939], [-0.022, 8.332, 16.071], [-2.114, 6.512, 16.119], [-4.484, 7.986, 16.05], [0.361, 1.887, 16.006], [-5.628, 5.957, 16.259], [-2.299, 4.715, 18.161], [-6.464, 7.692, 18.171], [-3.95, 6.776, 18.187], [0.151, 3.788, 18.072], [-1.946, 7.99, 18.131], [2.157, 5.011, 18.12], [-2.78, 2.429, 18.103], [-6.962, 5.38, 18.165], [-0.12, 6.492, 18.137], [-4.274, 9.504, 18.042], [-4.946, 4.107, 18.204], [-0.816, 1.117, 18.102], [-0.298, 5.063, 20.229], [-4.523, 8.06, 20.209], [1.668, 6.342, 20.244], [-2.521, 9.272, 20.226], [-0.012, 8.346, 20.237], [-4.191, 11.314, 20.249], [-1.509, 3.022, 20.211], [-5.693, 5.988, 20.213], [-3.678, 4.75, 20.25], [0.476, 1.781, 20.215], [-2.113, 6.542, 20.214], [1.996, 3.651, 20.215], [-2.28, 4.692, 22.308], [-6.455, 7.707, 22.237], [-3.978, 6.749, 22.222], [0.174, 3.791, 22.307], [-1.986, 7.986, 22.292], [2.188, 5.012, 22.379], [-2.794, 2.412, 22.363], [-6.964, 5.36, 22.259], [-0.123, 6.496, 22.355], [-4.29, 9.438, 22.411], [-4.956, 4.101, 22.294], [-0.808, 1.165, 22.354]]}}], "notes_on_the_results": {"notes": ["at electron barriers under 0.17 eV the Fermi level is inside r²SCAN's own conduction band, whose electrons may hold the barrier up", "the search could add or remove atoms at the chemical potentials given, as if from a reservoir, and the interface energy includes what that gained; had the two crystals been their only source, with pure elements left over or the alloy's proportions shifted, the same cells would give 1.20 J/m², or less if those elements reacted in turn", "the calculated gap is 0.2 to 0.4 eV narrower than the measured one"]}, "run_times": ["structure search with the learned potential PET-MAD (156 atoms): 536 s on 16 vCPUs (Intel Xeon).", "r²SCAN relaxation in our DFT code (156 atoms): 285 s on 16 vCPUs (AMD EPYC).", "r²SCAN single point in our DFT code (156 atoms): 660 s on 60 vCPUs (AMD EPYC)."]}